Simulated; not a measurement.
{"material": "amorphous SiO₂/largely crystalline HfO₂ with an oxide layer of 75% Gd and 25% Li", "family": "dipole layers between amorphous silica and largely crystalline hafnia", "design": {"dopant": "Gd", "codopant": "Li", "share": 25}, "added_cations_1e14_per_cm2": {"Gd": 5.44, "Li": 1.81}, "method": "Learned potentials made this structure. NEP89 quenched the two films, and PET-MAD relaxed them, and then, with every mass set to 25 u, melted the middle of the stack at 5000 K, held it at 3200 K for 4.5 ps, cooled it to 1400 K in 9 ps and then to 100 K, and relaxed it. r²SCAN in VASP at 420 eV (PAW, Γ point, dipole correction) then relaxed it for up to 12 steps, towards 0.12 eV/Å. Atoms tagged 0 stayed where the potentials put them, and those tagged 2 moved as one body. A threshold shift is the vacuum step of a blank, which is the same stack with a layer of HfO₂, less this stack's. The learned potential is poor for open 4f shells, so it melted Y in place of Gd, and only the DFT relaxation tells the two apart. There Gd is trivalent, with its 4f electrons held in the core, so their levels are left out of the gap. Our DFT code has no PAW file of Eu, Gd or Yb with 4f in the core, so VASP calculated these cells. The undoped ones are our DFT code's.", "check_against_measurements": "This method missed its check: for six elements, differences between mean shifts were 0.32 V off, where 0.25 was allowed and predicting no change gives 0.44. That supports a large change's direction, and not its size. The other quantities are unchecked. Measured with Gd alone, in other stacks: about −0.35 V from a cap of unknown dose, though +0.11 V without the gate's silicon overlayer (Caraveo-Frescas et al., Applied Physics Letters, 2012). No measured shift was compared for Li.", "limits": "There is no silicon channel, gate metal or fixed charge, and the layer was put at the interface by hand. The potentials have no explicit long-range electrostatics. PET-MAD's energies favour large dipoles more than r²SCAN's do, so it probably exaggerates differences between layers. The slab's free faces can set its gap. The melt's height is fixed by an assumed volume for each oxide, which the added thickness mostly repeats.", "note": "This is one small glass. Its step scatters from glass to glass by 0.6 to 1.2 V, depending on the layer, so only the mean of many is a prediction. A state's shares are of its weight inside VASP's PAW spheres, and another division would give other shares.", "zero_of_the_shifts": "The blank only adds HfO₂ to HfO₂, which should shift nothing, yet its vacuum step lies 0.26 ± 0.05 V from that of the stack with no layer, for an unknown cause. So the zero of these shifts is unsure by about that much, and those from the blank were mostly more negative than the measured ones.", "threshold_shift_of_all_cells_V": {"mean": -0.629, "standard_error": 0.085, "cells": 126, "mean_from_the_stack_with_no_layer": -0.366}, "r2SCAN": {"vacuum_step_hafnia_less_silica_eV": -0.777, "slab_gap_eV": 4.127, "highest_filled_state_shares": {"O": 0.93, "Si": 0.0, "Hf": 0.05, "Gd": 0.01, "Li": 0.0}, "lowest_empty_state_shares": {"O": 0.18, "Si": 0.0, "Hf": 0.81, "Gd": 0.01, "Li": 0.0}, "threshold_shift_V": -0.748, "largest_force_left_eV_per_angstrom": 0.315, "dopants": {"Gd": {"effective_coordination_number": 4.81, "oxygen_bond_angstrom": 2.256, "share_of_its_oxygens_on_Si": 0.39, "share_of_its_oxygens_on_Hf": 0.68}, "Li": {"effective_coordination_number": 2.97, "oxygen_bond_angstrom": 1.926, "share_of_its_oxygens_on_Si": 0.5, "share_of_its_oxygens_on_Hf": 0.33}}, "Si_O_Si_bridges": 42, "oxygens_on_one_Si": 12, "O_O_bonds": 0}, "structure_from_the_learned_potentials": {"cell_angstrom": [10.5, 10.5, 29.0], "elements": "O Si Si O O O Si O O O O Si O Si Si O Si Si O O O Si Si O O O O O O O O O Si O O O Si Si O O O Si O O O O Si O Si O Si O O O O Si O O Si Si O O Si Si O O Si O Si O O O Hf O O Hf O O Hf O O O Hf Hf Hf O O Hf O O Hf O O Hf O O O Hf O O O O O O Hf Hf O O O O O O O O O O O Hf Hf O O O O O O Hf Hf O O Hf O O Hf Hf Hf O O O O Hf O Hf Hf Hf Gd Gd O O Gd Gd O O Li O O O O O Gd O Gd Li", "tags": "110111100111101011111011101101111001010000000011000001100111110010010000122122112221122122111222111111122111211212221221112122122211222221111221111111111111111111", "positions_angstrom": [[1.353, 2.543, 9.943], [2.042, 8.157, 9.446], [0.545, 3.571, 8.931], [0.95, 0.476, 11.5], [10.309, 4.5, 10.095], [7.531, 2.375, 12.245], [4.584, 8.869, 11.237], [4.433, 6.752, 5.344], [5.133, 9.379, 5.84], [9.099, 9.852, 10.748], [4.869, 5.541, 9.578], [9.388, 5.527, 10.98], [5.992, 5.902, 16.641], [8.955, 9.348, 6.981], [4.997, 6.737, 13.25], [5.259, 4.156, 5.4], [0.161, 7.352, 13.31], [6.594, 4.958, 15.408], [3.835, 4.161, 14.563], [5.797, 9.658, 10.506], [8.201, 4.845, 11.914], [8.358, 6.497, 8.234], [3.989, 4.264, 12.926], [5.485, 3.873, 12.334], [3.763, 9.684, 12.36], [4.256, 7.725, 7.782], [8.802, 6.525, 9.806], [10.251, 6.353, 12.077], [6.817, 6.023, 8.158], [5.413, 7.664, 11.976], [6.157, 5.868, 14.064], [10.227, 8.94, 12.855], [5.748, 0.499, 9.557], [9.848, 2.943, 7.957], [9.446, 10.3, 8.195], [1.706, 7.455, 13.603], [4.066, 5.213, 5.778], [0.296, 2.012, 11.139], [5.896, 3.523, 7.811], [5.955, 1.586, 5.885], [10.474, 4.151, 5.668], [6.244, 3.152, 6.265], [1.408, 8.662, 8.018], [2.59, 8.597, 5.777], [10.284, 9.016, 6.055], [8.441, 7.936, 7.555], [6.976, 3.73, 11.641], [9.522, 1.745, 10.206], [6.064, 0.06, 6.499], [7.864, 3.404, 6.078], [1.165, 8.214, 6.485], [2.559, 4.74, 5.331], [1.379, 4.453, 7.834], [7.313, 0.909, 9.481], [4.736, 1.487, 10.283], [1.242, 4.994, 6.282], [0.971, 6.608, 6.314], [2.425, 6.584, 9.278], [0.052, 9.551, 11.4], [8.828, 0.45, 9.555], [4.42, 7.664, 14.435], [6.879, 3.939, 10.038], [9.262, 3.897, 6.742], [3.867, 6.323, 8.571], [3.444, 8.73, 10.057], [5.434, 0.229, 7.998], [4.122, 8.143, 6.184], [0.904, 8.504, 10.536], [6.134, 4.733, 8.872], [9.126, 5.378, 7.384], [7.634, 10.082, 6.342], [3.843, 5.244, 7.377], [0.688, 9.069, 17.541], [5.621, 7.674, 21.853], [5.62, 10.398, 21.659], [8.998, 7.39, 19.204], [9.121, 7.674, 21.851], [7.373, 5.188, 23.614], [9.726, 6.034, 16.288], [6.066, 4.004, 18.869], [9.123, 10.397, 21.66], [0.37, 2.747, 23.664], [9.121, 3.895, 23.241], [0.315, 1.929, 17.251], [5.544, 7.958, 16.14], [3.87, 5.189, 23.614], [9.119, 2.424, 21.851], [4.246, 2.365, 15.459], [3.87, 7.997, 23.666], [7.37, 2.746, 23.669], [9.159, 0.255, 19.491], [3.615, 1.116, 14.111], [3.992, 9.315, 16.25], [9.122, 9.144, 23.243], [0.371, 7.996, 23.666], [0.372, 10.439, 23.616], [0.072, 1.579, 19.974], [2.054, 4.674, 16.778], [2.582, 2.779, 16.454], [3.846, 5.827, 12.596], [7.087, 8.818, 15.595], [7.098, 6.699, 19.956], [0.857, 3.82, 18.11], [0.37, 5.189, 23.614], [2.121, 3.894, 23.241], [5.456, 5.805, 18.801], [3.448, 5.501, 18.078], [7.451, 1.276, 19.97], [7.371, 10.437, 23.616], [4.656, 10.268, 19.443], [0.663, 4.93, 15.398], [9.122, 5.148, 21.657], [9.659, 7.234, 14.597], [2.122, 10.397, 21.659], [5.621, 5.148, 21.658], [5.621, 2.423, 21.854], [8.948, 2.545, 18.037], [5.621, 3.895, 23.241], [7.37, 6.559, 22.14], [6.163, 3.379, 15.591], [8.993, 5.565, 18.202], [9.373, 7.914, 17.22], [2.121, 2.423, 21.851], [0.309, 6.406, 20.002], [3.871, 2.747, 23.667], [3.87, 1.308, 22.142], [3.607, 10.402, 17.841], [7.371, 7.996, 23.668], [2.12, 5.148, 21.658], [2.121, 9.144, 23.242], [10.498, 2.172, 15.404], [4.098, 6.858, 20.075], [0.37, 6.558, 22.14], [5.622, 9.145, 23.243], [0.369, 1.308, 22.141], [2.12, 7.675, 21.85], [3.871, 10.438, 23.617], [1.713, 0.47, 17.755], [8.347, 0.658, 14.142], [2.201, 6.796, 19.198], [1.15, 6.623, 17.388], [7.37, 1.309, 22.142], [3.87, 6.559, 22.14], [5.837, 8.781, 19.95], [9.099, 9.521, 15.205], [8.869, 2.683, 14.061], [5.498, 7.914, 18.162], [4.888, 1.35, 17.128], [9.734, 3.938, 19.59], [2.758, 9.201, 14.365], [10.291, 8.986, 19.44], [2.841, 3.327, 12.349], [7.527, 0.55, 12.488], [0.056, 2.748, 12.519], [7.701, 9.131, 19.461], [8.224, 4.865, 15.407], [0.893, 9.373, 15.596], [2.461, 8.617, 18.534], [6.744, 2.238, 18.11], [9.664, 0.106, 17.434], [3.306, 1.311, 11.826], [1.328, 3.413, 13.854]]}, "structure_after_r2SCAN": {"cell_angstrom": [10.5, 10.5, 29.0], "elements": "O Si Si O O O Si O O O O Si O Si Si O Si Si O O O Si Si O O O O O O O O O Si O O O Si Si O O O Si O O O O Si O Si O Si O O O O Si O O Si Si O O Si Si O O Si O Si O O O Hf O O Hf O O Hf O O O Hf Hf Hf O O Hf O O Hf O O Hf O O O Hf O O O O O O Hf Hf O O O O O O O O O O O Hf Hf O O O O O O Hf Hf O O Hf O O Hf Hf Hf O O O O Hf O Hf Hf Hf Gd Gd O O Gd Gd O O Li O O O O O Gd O Gd Li", "tags": "110111100111101011111011101101111001010000000011000001100111110010010000122122112221122122111222111111122111211212221221112122122211222221111221111111111111111111", "positions_angstrom": [[1.443, 2.583, 9.913], [2.088, 8.184, 9.432], [0.545, 3.571, 8.931], [1.025, 0.516, 11.476], [10.336, 4.507, 10.075], [7.684, 2.354, 12.206], [4.73, 8.911, 11.11], [4.433, 6.752, 5.344], [5.133, 9.379, 5.84], [9.139, 9.933, 10.752], [4.864, 5.53, 9.574], [9.454, 5.554, 10.962], [6.421, 5.936, 16.451], [8.955, 9.348, 6.981], [5.31, 6.768, 13.116], [5.259, 4.156, 5.4], [0.42, 7.409, 13.158], [7.033, 5.05, 15.204], [4.142, 4.377, 14.664], [5.924, 9.7, 10.369], [8.297, 4.841, 11.9], [8.358, 6.497, 8.234], [4.162, 4.347, 12.993], [5.598, 3.78, 12.392], [3.996, 9.802, 12.227], [4.256, 7.725, 7.782], [8.825, 6.536, 9.798], [10.377, 6.393, 11.996], [6.817, 6.023, 8.158], [5.61, 7.736, 11.849], [6.536, 5.929, 13.86], [10.324, 8.977, 12.807], [5.844, 0.58, 9.505], [9.848, 2.943, 7.957], [9.446, 10.3, 8.195], [1.976, 7.596, 13.289], [4.066, 5.213, 5.778], [0.391, 2.041, 11.105], [5.896, 3.523, 7.811], [5.955, 1.586, 5.885], [10.474, 4.151, 5.668], [6.244, 3.152, 6.265], [1.408, 8.662, 8.018], [2.59, 8.597, 5.777], [10.284, 9.016, 6.055], [8.441, 7.936, 7.555], [7.084, 3.705, 11.638], [9.628, 1.779, 10.159], [6.064, 0.06, 6.499], [7.864, 3.404, 6.078], [1.165, 8.214, 6.485], [2.559, 4.74, 5.331], [1.379, 4.453, 7.834], [7.387, 1.032, 9.383], [4.857, 1.59, 10.223], [1.242, 4.994, 6.282], [0.971, 6.608, 6.314], [2.431, 6.599, 9.28], [0.112, 9.617, 11.359], [8.871, 0.508, 9.535], [4.719, 7.61, 14.355], [6.897, 3.972, 10.052], [9.262, 3.897, 6.742], [3.867, 6.323, 8.571], [3.512, 8.733, 10.02], [5.434, 0.229, 7.998], [4.122, 8.143, 6.184], [0.947, 8.567, 10.497], [6.134, 4.733, 8.872], [9.126, 5.378, 7.384], [7.634, 10.082, 6.342], [3.843, 5.244, 7.377], [1.217, 9.115, 17.365], [6.199, 7.738, 21.591], [6.198, 10.461, 21.398], [9.554, 7.453, 19.03], [9.698, 7.737, 21.59], [7.95, 5.251, 23.352], [10.243, 6.057, 16.149], [6.623, 4.061, 18.646], [9.701, 10.46, 21.398], [0.948, 2.81, 23.402], [9.699, 3.958, 22.979], [0.894, 1.993, 16.985], [5.948, 7.973, 15.976], [4.448, 5.252, 23.353], [9.697, 2.486, 21.59], [4.691, 2.438, 15.323], [4.448, 8.06, 23.405], [7.948, 2.81, 23.408], [9.732, 0.317, 19.253], [4.115, 1.198, 13.981], [4.524, 9.422, 16.047], [9.7, 9.207, 22.981], [0.949, 8.059, 23.404], [0.95, 10.502, 23.355], [0.645, 1.64, 19.713], [2.614, 4.734, 16.432], [2.957, 2.754, 16.245], [4.13, 5.863, 12.507], [7.498, 8.74, 15.374], [7.639, 6.794, 19.72], [1.355, 3.896, 17.802], [0.948, 5.252, 23.353], [2.699, 3.957, 22.979], [5.984, 5.848, 18.587], [3.99, 5.502, 17.816], [8.035, 1.348, 19.761], [7.948, 10.5, 23.355], [5.301, 10.372, 19.172], [1.12, 4.961, 15.165], [9.7, 5.211, 21.395], [10.066, 7.25, 14.521], [2.7, 10.46, 21.398], [6.199, 5.212, 21.397], [6.199, 2.486, 21.592], [9.472, 2.569, 17.756], [6.199, 3.958, 22.98], [7.948, 6.622, 21.879], [6.609, 3.459, 15.296], [9.498, 5.642, 18.036], [9.925, 7.955, 17.072], [2.699, 2.486, 21.59], [0.888, 6.494, 19.75], [4.449, 2.81, 23.406], [4.448, 1.371, 21.881], [4.116, 10.419, 17.666], [7.949, 8.059, 23.407], [2.698, 5.211, 21.396], [2.699, 9.207, 22.98], [10.926, 2.175, 15.156], [4.631, 6.858, 19.828], [0.948, 6.622, 21.878], [6.2, 9.208, 22.981], [0.947, 1.371, 21.88], [2.698, 7.738, 21.588], [4.449, 10.501, 23.356], [2.238, 0.488, 17.522], [8.579, 0.756, 14.228], [2.761, 6.78, 18.928], [1.705, 6.628, 17.128], [7.948, 1.372, 21.881], [4.448, 6.622, 21.879], [6.43, 8.86, 19.719], [9.49, 9.578, 15.142], [9.083, 2.782, 14.052], [6.019, 7.97, 17.962], [5.301, 1.456, 16.941], [10.265, 3.943, 19.343], [3.143, 9.249, 14.23], [10.848, 9.064, 19.239], [2.946, 3.434, 12.54], [7.622, 0.582, 12.665], [0.194, 2.837, 12.444], [8.269, 9.216, 19.219], [8.656, 4.965, 15.269], [1.324, 9.393, 15.42], [3.023, 8.623, 18.28], [7.25, 2.244, 17.918], [10.21, 0.152, 17.229], [3.457, 1.453, 11.798], [1.446, 3.418, 13.845]]}, "run_times": ["melt and quench of 2 cells with the learned potential PET-MAD, 64 runs (162 atoms): 2,185 to 7,418 s each on 4 vCPUs (AMD EPYC, Intel Xeon).", "r²SCAN relaxation in VASP, 126 runs (162 atoms): 1,263 to 5,955 s each on 16 vCPUs (AMD EPYC, Intel Xeon).", "HSE06 single point in VASP, 4 runs (162 atoms): 1,555 to 2,656 s each on 16 vCPUs (AMD EPYC)."]}